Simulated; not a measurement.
{"formula": "Na2BiInI6", "space_group": "R3", "property": "electric field gradients and quadrupole couplings", "method": {"name": "r²SCAN+rVV10", "program": "dft", "known_error": "In our tests on 74 crystals, 83 quadrupole couplings of various elements lay typically 10% from the measured ones, and within 25% four times in five, though small ones can be far off."}, "notes": ["The gradients are for atoms at rest. Vzz is the tensor's principal value of largest size. A coupling is the size of eQVzz/h, for the isotope's tabulated quadrupole moment Q (Stone, IAEA, INDC(NDS)-0833, 2021, and for Bi arXiv:2503.19488). A site's number counts its element's sites in the structure's order. The gradients are calculated with harder PAW data than usual, which can change the gradients at elements other than Bi by about a tenth.", "Spin–orbit coupling is left out, which can move the gradients at and beside Bi, In and I. In our tests it moved some heavy elements' by next to nothing, and Bi's in Bi₂Se₃ by over half.", "The remaining notes are on the crystal's structure and ground state.", "Without spin–orbit coupling, the gap in r²SCAN+rVV10 of a compound of Pb, Bi or Po can be far wider than the real one, as it is in PbTe and Bi₂Te₃.", "With spin–orbit coupling a gap in r²SCAN+rVV10 is usually too narrow, so it needn't be nearer the real one than the gap without."], "structure": {"cell": {"a": 7.942, "c": 22.186}, "sites": [["Na", "3a", 0, 0, 0], ["Na", "3a", 0, 0, 0.4882], ["Bi", "3a", 0, 0, 0.6725], ["In", "3a", 0, 0, 0.182], ["I", "9b", 0.0026, 0.3439, 0.4156], ["I", "9b", 0.0281, 0.709, 0.5866]], "relaxed_in": "r²SCAN+rVV10", "starting_structure": "a calculated one from the Alexandria database"}, "values": {"sites": {"Na1": {"Vzz_1e21_V_per_m2": 0.059, "asymmetry": 0.0, "isotope": "23Na", "quadrupole_coupling_size_MHz": 0.149, "highest_NQR_line_MHz": 0.075}, "Na2": {"Vzz_1e21_V_per_m2": -0.023, "asymmetry": 0.0, "isotope": "23Na", "quadrupole_coupling_size_MHz": 0.059, "highest_NQR_line_MHz": 0.029}, "Bi": {"Vzz_1e21_V_per_m2": 1.37, "asymmetry": 0.0, "Vzz_axis": "along c", "isotope": "209Bi", "quadrupole_coupling_size_MHz": 14.0, "highest_NQR_line_MHz": 2.33}, "In": {"Vzz_1e21_V_per_m2": 0.48, "asymmetry": 0.0, "isotope": "115In", "quadrupole_coupling_size_MHz": 9.04, "highest_NQR_line_MHz": 1.51}, "I1": {"Vzz_1e21_V_per_m2": 36.7, "asymmetry": 0.31, "isotope": "127I", "quadrupole_coupling_size_MHz": 610, "highest_NQR_line_MHz": 180}, "I2": {"Vzz_1e21_V_per_m2": 35.2, "asymmetry": 0.3, "isotope": "127I", "quadrupole_coupling_size_MHz": 586, "highest_NQR_line_MHz": 173}}}, "ground_state": {"method": "r²SCAN+rVV10", "program": "dft", "energy_above_hull_meV_per_atom": 44, "magnetic_order": "none"}, "notes_on_the_results": {"notes": ["By Löwdin's projections, Bi's p orbital along the axis of Vzz holds 0.76 electrons, and the two across it 0.77 each on average. These counts move charge from anions to cations, so they compare only between sites with like neighbours, and to about 0.03 electron. In our tests an imbalance of under 0.2 electron followed the gradient poorly."]}, "run_times": {"this_property": ["r²SCAN+rVV10 single point with electric field gradients (10 atoms, 100 k-points, 800 eV cutoff): 2.0 min on 4 vCPUs (Intel Xeon).", "r²SCAN+rVV10 single point (10 atoms, 100 k-points): 74 s on 4 vCPUs (Intel Xeon).", "Together these used 13 vCPU-minutes."]}}